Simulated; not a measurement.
{"formula": "SrNH", "space_group": "Pnma", "property": "doping limits", "method": {"name": "r²SCAN supercells of the charged native defects, at one k-point, corrected for their size, and set against HSE06's band edges", "program": "VASP 6.6.1, with our DFT code for the band edges and the permittivity, and pydefect 0.10.1 for the correction", "known_error": "Where two crystals' limits differed by 0.75 eV or more, the one with the lower value had reached the higher measured carrier density in 26 of 26 p-type pairs, mostly against three oxides, and 36 of 47 n-type ones, and in wide gaps the limits can be too hopeful by 0.7 eV or more."}, "notes": ["The limits are from vacancies of Sr, N and H; the vacancy of a whole NH ion; interstitial Sr, N and H; the antisites N on Sr, N on H, Sr on N, H on N and H on Sr. Net charges are in brackets, with any spin. With its electrons paired, each is taken at its usual charges, or, if it has none, at growing charges of both signs, up to one that is too great for it, and beyond 4 only as far as its ions' full charges lead. Unpaired electrons are tried where one of those states has a level for them. A listed state needn't be the defect's stable one anywhere in the gap, and at a high charge may include carriers that the host traps beside it. No molecular ion was calculated as an interstitial. The supercell has 72 atoms, and its images lie 10.2 Å apart. There, at one mean-value k-point, away from Γ, VASP relaxed 70 defect structures with PBEsol, and then, with r²SCAN, each defect's best at each charge that it held. A relaxation stops, often at its first step in the second functional, once it is predicted to gain under 4 meV more in the first or 8 meV in the second, and that gain is counted. One that runs out of steps may have up to 50 meV left. The size correction (after Kumagai and Oba) uses a static permittivity of 18 to 45 by axis.", "A limit is the Fermi level at which the first of these native defects costs nothing, and says nothing of whether a dopant dissolves or is shallow.", "The remaining notes are on the crystal's structure and ground state.", "The gap in r²SCAN is typically 20 to 30% too narrow, by our tests."], "caution": "The crystal's structure or ground state is in some doubt; see the notes after the results.", "structure": {"cell": {"a": 7.535, "b": 3.945, "c": 5.6}, "sites": [["Sr", "4c", 0.1472, 0.25, 0.1918], ["N", "4c", 0.1156, 0.25, 0.7371], ["H", "4c", 0.018, 0.25, 0.6084]], "relaxed_in": "r²SCAN", "starting_structure": "a calculated one from the Materials Project"}, "values": {"host_band_gap_eV": 3.17, "p_type_limit_above_valence_band_eV": 1.78, "n_type_limit_below_conduction_band_eV": 0.65, "growth_for_these_limits": "the best for each doping"}, "ground_state": {"method": "r²SCAN", "program": "our DFT code", "energy_above_hull_meV_per_atom": 0, "magnetic_order": "none"}, "notes_on_the_results": {"notes": ["Aligned by the mean electrostatic potential, HSE06's valence-band top lies 0.55 eV below r²SCAN's, and its conduction-band bottom 0.23 eV above r²SCAN's, whose gap is 2.38 eV with the supercell's settings. The chemical potentials are bounded by the crystal's competing phases, calculated in our DFT code with r²SCAN at 0 K, and by H₂ and N₂ at 1000 K and 1 bar, with free energies from CODATA and the NIST-JANAF tables. Any lower form of its own formula is ignored.", "p-type limit: 1.78 eV, counted from the valence-band top into the gap. With the Fermi level there, the N vacancy (+) costs nothing. This is in the growth that favours p-type doping most, with chemical potentials, counted from the elements at 0 K, of −0.72 eV for Sr, −1.03 eV for N and −0.71 eV for H, in equilibrium with H₂ gas at 1000 K and 1 bar and N₂ gas at 1000 K and 1 bar.", "In that growth, with the Fermi level at the valence-band top, the formation energies, in the order in which the donors would pin it, are −1.78 eV for the N vacancy (+), −2.49 eV for the NH vacancy (2+), −1.22 eV for the NH vacancy (+, spin 1/2), −0.97 eV for interstitial H (+), −1.08 eV for H on N (2+), −1.37 eV for Sr on N (3+), −0.74 eV for interstitial N (2+, spin 1/2), −0.17 eV for N on H (2+), 0.33 eV for interstitial Sr (2+), 0.20 eV for interstitial N (+, spin 1), 1.33 eV for interstitial N (3+) and 0.66 eV for H on N (+, spin 1/2). Where a defect costs more at a greater charge, by these energies it never takes that charge with the Fermi level in the gap. For a lower form of interstitial N (3+), a lower form of interstitial Sr (2+), N on Sr (+) and N on H (+) there is only a rough estimate from PBEsol, by which each would pin the Fermi level later. Around the N vacancy (+), one H atom nearby moves 1.1 Å, into the empty site, and then has 6 Sr at 2.75 to 3.04 Å and 3 H at 2.98 to 3.09 Å.", "n-type limit: 0.65 eV, counted from the conduction-band bottom into the gap. With the Fermi level there, the H vacancy (−) costs nothing. This is in the growth that favours n-type doping most, with chemical potentials, counted from the elements at 0 K, of −0.60 eV for Sr, −1.15 eV for N and −0.71 eV for H, in equilibrium with H₂ gas at 1000 K and 1 bar and solid Sr₂NH from the Materials Project.", "In that growth, with the Fermi level at the conduction-band bottom, the formation energies, in the order in which the acceptors would pin it, are −0.65 eV for the H vacancy (−), −0.79 eV for the Sr vacancy (2−), −0.43 eV for N on H (2−), 0.28 eV for interstitial H (−), 0.38 eV for N on H (−, spin 1/2), 1.16 eV for N on Sr (3−), 0.45 eV for H on Sr (−), 1.80 eV for N on Sr (2−, spin 1/2), 0.97 eV for interstitial N (−) and 3.90 eV for N on Sr (−). For interstitial N (3−), a lower form of N on Sr (−) and N on Sr (5−) there is only a rough estimate from PBEsol, by which each would pin the Fermi level later. Around the H vacancy (−), its nearest N (at first 1.03 Å away) moves about 0.05 Å inwards.", "HSE06 often falls short in a gap this wide. DD-RSH-CAM, a hybrid whose exact exchange follows the crystal's screening in r²SCAN, puts the band edges 4.1 eV apart, by our DFT code and without spin–orbit coupling. With its edges in place of HSE06's, the same defects would give a p-type limit of 2.34 eV and an n-type limit of 1.03 eV. In our tests on four oxides and nitrides, published n-type limits lay within about 0.2 eV of DD-RSH-CAM's, and three p-type ones between the two hybrids'.", "The N vacancy (3+), the N vacancy (2+), N on Sr (3+), N on Sr (2+), N on H (4+), N on H (3+), Sr on N (5+) and Sr on N (4+) are left out, since each doesn't hold that charge here, and takes electrons from the valence band or from distant atoms. Sr on N (+), the N vacancy (3−), the N vacancy (−), the N vacancy (2−), N on H (4−), N on H (3−) and Sr on N (−) are left out, since each doesn't hold that charge here, and gives electrons to the conduction band or to distant atoms. Whether a defect holds a charge was tested only in PBEsol or r²SCAN, so a state that is left out might be held with the Fermi level between r²SCAN's band edge and HSE06's.", "The remaining notes are on the crystal's structure and ground state.", "Learned potentials relaxed some other structures of this formula and put them higher, and DFT didn't calculate them, so one may still be lower."]}, "run_times": {"this_property": ["Our DFT code, r²SCAN single point (12 atoms, 48 k-points): 6 s on 4 vCPUs (Intel Xeon).", "Our DFT code, HSE06 single point with band energies (12 atoms, 64 k-points, bands at 1 k-point): 32 s on 16 vCPUs (AMD EPYC).", "Our DFT code, r²SCAN single point with band energies (12 atoms, 108 k-points, bands at 4 k-points): 8 s on 4 vCPUs (Intel Xeon).", "Our DFT code, r²SCAN DFPT Γ-point phonons, permittivity and Born charges with their ground state (12 atoms, 96 k-points, further k-points of its own for the field's response): 24 s on 16 vCPUs (AMD EPYC).", "pydefect, finite-size charge corrections, 97 runs: 2 to 5 s each on 4 vCPUs, summing to 4.6 min.", "Our DFT code, r²SCAN DFPT permittivity and Born charges with their ground state (12 atoms, 96 k-points, further k-points of its own for the field's response): 41 s on 4 vCPUs (AMD EPYC).", "Our DFT code, RPA@r²SCAN dielectric matrix at one q-point with its ground state (12 atoms, 4 k-points, 694 empty bands, 150 eV screening cutoff): 10 s on 16 vCPUs (Intel Xeon).", "Our DFT code, DD-RSH-CAM single point (12 atoms, 64 k-points): 19 s on 16 vCPUs (AMD EPYC).", "Our DFT code, DD-RSH-CAM's screened stand-in single point with band energies (12 atoms, 64 k-points, bands at 1 k-point): 63 s on 16 vCPUs (Intel Xeon).", "Its runs, timed or not, include those on the perfect crystal, and any on an element, but not those behind its hull of competing phases."]}}